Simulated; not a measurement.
{"formula": "Ba2PdAg3", "space_group": "Fmmm", "property": "optical response and colour of a metal", "method": {"name": "r²SCAN", "program": "dft", "known_error": "In our tests on 21 metals, its reflectance near 633 nm missed the measured one by 4 percentage points in the median, but by 19 to 28 in copper, TiN and AuAl₂, and in an earlier test by 38 in VN."}, "notes": ["The spectrum is that of independent particles, without local fields or spin–orbit coupling. The free electrons' damping isn't calculated, but taken as 0.1 eV. The transitions between bands are smeared by 0.1 eV, and their lifetimes, which would smooth peaks and dips, are left out.", "A reflectance is a flat surface's at normal incidence, and the colour is that of its mirror reflection in daylight. They and ε are means over polarisations. The film is free-standing and has that mean ε, and the sunlight is AM1.5G. The sphere is far smaller than the wavelength, and a value for a range is a mean over photon energy.", "r²SCAN puts the filled d bands of Ag too high, so any transitions from them begin too low, in a true metal by some tenths of an eV.", "The lowest plasmon is taken as the first energy at which ε₁ rises through zero with an ε₂ under 2, or under 5 if that zero is sharp. The strongest peak of energy loss can lie far higher."], "values": {"unscreened_plasma_energy_of_free_electrons_eV": 3.78, "least_unscreened_plasma_energy_over_polarisations_eV": 2.98, "polarisation_of_plasmon_and_onset": "along b", "lowest_plasmon_eV": 7.53, "interband_onset_eV": null, "reflectance_percent": {"450 nm": 42, "550 nm": 50, "633 nm": 51, "650 nm": 51}, "permittivity_at_633_nm": {"ε1": -2.1, "ε2": 12}, "interband_ε2": {"0.5 eV": 11, "0.75 eV": 12, "1 eV": 15, "1.25 eV": 19, "1.5 eV": 17, "2 eV": 12, "3 eV": 7.3, "5 eV": 3.5}, "plasmonic_quality_−ε1/ε2_at_633_nm": 0.17, "colour_CIELAB": {"L*": 75, "a*": 0, "b*": 7, "C*": 7}, "sunlight_absorbed_by_an_opaque_piece_percent": 50, "daylight_through_a_10_nm_film_percent": 41, "width_of_hyperbolic_range_eV": 0.0, "absorption_of_a_small_sphere_in_water_um2_per_um3": {"400 to 700 nm": 26, "700 to 1350 nm": 7.7}, "mean_interband_ε2_from_800_to_2500_nm": 15}, "structure": {"cell": {"a": 8.77, "b": 9.558, "c": 16.444}, "sites": [["Ba", "8f", 0.25, 0.25, 0.25], ["Ba", "8g", 0.2454, 0, 0], ["Pd", "8i", 0, 0, 0.1649], ["Ag", "8i", 0, 0, 0.331], ["Ag", "16m", 0, 0.2491, 0.0842]], "relaxed_in": "r²SCAN", "starting_structure": "a calculated one from the Alexandria database"}, "ground_state": {"method": "r²SCAN", "program": "dft", "energy_above_hull_meV_per_atom": 24, "magnetic_order": "none"}, "notes_on_the_results": {"notes": ["The free electrons' plasma energy is 3.78 eV (3.0 along a, 4.2 along b and 4.0 along c). The plasmon is given for light polarised along b, where the crystal conducts best. That polarisation's ε₁ first rises through zero at 0.97 eV, but with an ε₂ of 19 that is too damped to count as a plasmon. The lowest zero that is sharp, or has little loss, is the plasmon at 7.53 eV. By axis, the lowest plasmons are: 7.89 eV (a zero at 0.85 eV is too damped) along a, 7.53 eV (a zero at 0.97 eV is too damped) along b and 7.57 eV (a zero at 0.96 eV is too damped) along c.", "Up to 8 eV, the mean ε₂ of the transitions between bands has a local peak of 20 at 1.3 eV. For light polarised along b, the ε₂ of the transitions between bands is already over 1 at 0.3 eV, the lowest energy that is looked at, so no onset is given. A clear window, in which it stays under 1 just above the plasmon, is looked for only where the plasmon lies under 5 eV.", "At 633 nm, by axis, ε is 4.9 + 11i along a, −5.9 + 13i along b and −5.3 + 13i along c. Depending on the polarisation, it reflects 38% along a, 58% along b and 57% along c, a contrast of 20 points.", "The absorption of a small sphere of it in water has no strong, clear peak between 0.5 and 5 eV, but rises to 76 μm² per μm³ by 5 eV. The sphere's plasmon needs ε₁ near −3.5 and a small ε₂.", "From 1.33 eV to 3.68 eV, ε₁ is negative for one polarisation and positive for another, and that is the widest of several such stretches. But to count as hyperbolic it has to be larger in size than ε₂ in both, and no such range is 0.05 eV wide. Within that stretch it comes nearest at 1.96 eV, where ε is 4.9 + 11i along a, −5.9 + 13i along b and −5.3 + 13i along c."]}, "run_times": {"this_property": ["r²SCAN single point with independent-particle optics (12 atoms, 192 k-points, 48-point k-mesh for the optics, 220 bands, k·p interpolation between the k-points): 3.6 min on 4 vCPUs (AMD EPYC)."]}}